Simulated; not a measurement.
{"formula": "Sc3Co", "space_group": "P2_12_12_1", "property": "Bader charges", "method": {"name": "r²SCAN, with Bader's analysis of the density", "program": "our DFT code", "known_error": "In our tests on over 100 crystals, our DFT code's and VASP's mean charges of an element differed by 0.01 e in the median, and by about 0.3 e at most, in perchlorates, where our DFT code's match a calculation with all the electrons."}, "notes": ["Sites are numbered by element in the order of the structure's list, and are given only where an element's atoms differ by 0.05 e or more.", "A Bader charge is not an oxidation state: in a salt it's usually smaller, and in an alloy it also counts how the atoms share the space.", "Our own script averages the atoms' charges, and gives any maximum of the density on a bond between two like atoms of a non-metal or metalloid to those atoms.", "Electrons between the atoms, as in an electride, count as an atom's unless the density has a maximum there.", "The remaining notes are on the crystal's structure and ground state.", "r²SCAN puts the magnetic metals Cr, Fe and Co too low in energy beside many of their compounds, so one that has been made can seem unstable, most of all where that element is among its competing phases."], "caution": "The crystal's structure or ground state is in some doubt; see the notes after the results.", "structure": {"cell": {"a": 5.852, "b": 6.361, "c": 8.658}, "sites": [["Sc", "4a", 0.0508, 0.187, 0.0628], ["Sc", "4a", 0.0915, 0.1731, 0.4334], ["Sc", "4a", 0.124, 0.4553, 0.7469], ["Co", "4a", 0.215, 0.8977, 0.2233]], "relaxed_in": "r²SCAN", "starting_structure": "a guess, made by putting other elements into another crystal's structure, and relaxing or resizing it with learned potentials"}, "values": {"mean_charges_e": {"Sc": 1.0, "Co": -2.99}, "charges_of_unlike_sites_e": {"Sc1": 0.66, "Sc2": 1.21, "Sc3": 1.12}, "mean_basin_volumes_Å3": {"Sc": 16.0, "Co": 32.5}}, "ground_state": {"method": "r²SCAN", "program": "our DFT code", "energy_above_hull_meV_per_atom": 17, "magnetic_order": "antiferromagnetic", "kind_of_order_is_decided_in_this_method": false}, "notes_on_the_results": {"notes": ["The remaining notes are on the crystal's structure and ground state.", "The magnetic order is undecided, since the lowest states are too close to rank with confidence. Only some starts reach its moments, and DFT often gives such a metal moments that the real one lacks, so this one's may not be real."]}, "run_times": {"this_property": ["Our DFT code, r²SCAN single point with Bader charges (16 atoms, 280 k-points, spin-polarised): 5.1 min on 16 vCPUs (Intel Xeon)."]}}